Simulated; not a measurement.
{"formula": "V3O7", "space_group": "Pmmn", "property": "lattice thermal conductivity", "of": {"temperature_K": 300}, "method": {"name": "the phonons' Boltzmann equation with three-phonon, four-phonon and isotope scattering but none by spins, and wave-like tunnelling between branches, on forces from r²SCAN+U+rVV10", "program": "The DFT code, phono3py 4.13 and FourPhonon 1.3, with our own scripts for the force constants", "known_error": "In our test of r²SCAN near 300 K on 44 crystals that are bonded in three dimensions, it lay typically 13% above single crystals' measured values and 50% above polycrystals', and one in ten was off by a factor of 2. None of those was a metal or a magnet, or held hydrogen."}, "notes": ["The conductivity is a mean over directions, for the perfect lattice as it is at 0 K, whether or not that survives to this temperature.", "The force constants were fitted to the forces in 70 randomly displaced supercells, with Born charges found by perturbation theory with PBEsol+U, on the crystal as relaxed in that, with a U of 2.4 eV on V.", "The forces are those of the ferromagnetic state that was calculated, at 0 K. Heat that the spins carry is left out, and so is their scattering of phonons. That scattering would lower the lattice's part, above all where the spins are disordered. In our test at 300 K, MnF₂, MnO and MnTe, and NiO and Fe₂O₃ with a U, came out at 0.7 to 1.4 times their measured conductivities, but Cr₂O₃ at 3.4 times.", "The strongest bonds set the cubic forces' share, which says little of a loosely held atom.", "The carriers' medians are weighted by the heat that each mode carries, and that of the free path needn't be the product of the other two. These medians follow whichever modes still carry the heat, so more scattering can raise them.", "The carriers' speed along a direction is only its part that way, and the figures that name no direction are of the mean.", "Branches are counted from the lowest at each wavevector.", "The phonons' mesh has 385 wavevectors, and a listed mode's share of the heat is that of all its equivalent wavevectors together. The modes nearest Γ also stand for the longer waves that the mesh misses, so their shares, and those of the lowest frequencies, depend on the mesh.", "Tunnelling between branches is in the conductivity, and is left out of the shares of the heat and of the medians.", "An element's sites are numbered in the order in which the structure lists them.", "The heat capacity and the diffusivity too are the vibrations' alone.", "Wavevectors q are in the reciprocal axes of the conventional cell.", "The remaining notes are on the crystal's structure and ground state.", "r²SCAN+U+rVV10 can choose the wrong magnetic order, or give one to a crystal that really has none.", "A U can give moments to a compound with one d electron that really has none, as it does the metal SrVO₃, and VO₂, whose ions really pair."], "caution": "The crystal's structure or ground state is in some doubt; see the notes after the results.", "structure": {"origin_choice": 2, "cell": {"a": 5.393, "b": 10.659, "c": 4.196}, "sites": [["V", "2a", 0.25, 0.25, 0.119], ["V", "4e", 0.25, 0.5234, 0.8878], ["O", "2a", 0.25, 0.25, 0.4977], ["O", "4e", 0.25, 0.5294, 0.5128], ["O", "8g", 0.0206, 0.1144, 0.9989]], "relaxed_in": "r²SCAN+U+rVV10 (U = 1 eV on V)", "starting_structure": "a calculated one from the Alexandria database"}, "values": {"conductivity_W_per_m_K": 7.4, "conductivity_by_axis_W_per_m_K": {"a": 10, "b": 8.0, "c": 3.9}, "isotopically_pure_conductivity_W_per_m_K": 7.5, "conductivity_in_100_nm_grains_W_per_m_K": 5.1, "conductivity_by_axis_within_one_100_nm_grain_W_per_m_K": {"a": 7.4, "b": 5.1, "c": 3.0}, "frequency_below_which_heat_is_carried_in_100_nm_grains_cm-1": {"50%": 94, "90%": 404}, "percent_of_heat_by_the_lowest_three_branches_in_100_nm_grains": 47, "lattice_thermal_diffusivity_mm2_per_s": 3.1, "isochoric_heat_capacity_MJ_per_m3_K": 2.44, "heat_carriers": {"median_free_path_nm": 37, "median_speed_km_per_s": 3.5, "median_lifetime_ps": 10, "percent_of_heat_capacity_that_carries_half_the_heat": 0.99}, "heat_carriers_along_the_best_direction": {"median_speed_km_per_s": 3.1, "median_lifetime_ps": 9.1, "percent_of_heat_capacity_that_carries_half_the_heat": 0.69}, "heat_carriers_along_the_worst_direction": {"median_speed_km_per_s": 1.7, "median_lifetime_ps": 6.8, "percent_of_heat_capacity_that_carries_half_the_heat": 0.9}, "frequency_below_which_heat_is_carried_cm-1": {"50%": 81, "90%": 330}, "percent_of_heat_by_frequency_cm-1": {"0 to 50": 25, "50 to 100": 42, "100 to 150": 13, "150 to 200": 2, "200 to 250": 2, "250 to 300": 3, "300 to 350": 3, "350 to 400": 2, "400 to 450": 2, "450 to 500": 1, "over 500": 4}, "percent_of_heat_by_branch": {"1": 17, "2": 20, "3": 22, "4": 8, "5": 8, "6": 2, "7 to 60": 22}, "modes_that_carry_the_most_heat": [{"branch": 3, "at": "q = (0, 1/5, 0)", "equivalent_wavevectors": 2, "frequency_cm-1": 45, "speed_km_per_s": 6.9, "lifetime_ps": 47, "percent_of_heat": 4.0}, {"branch": 3, "at": "q = (1/7, 0, 0)", "equivalent_wavevectors": 2, "frequency_cm-1": 72, "speed_km_per_s": 7.3, "lifetime_ps": 20, "percent_of_heat": 3.1}, {"branch": 3, "at": "q = (1/7, 0, 1/11)", "equivalent_wavevectors": 4, "frequency_cm-1": 82, "speed_km_per_s": 6.6, "lifetime_ps": 16, "percent_of_heat": 2.9}, {"branch": 2, "at": "q = (1/7, 1/5, 0)", "equivalent_wavevectors": 4, "frequency_cm-1": 49, "speed_km_per_s": 4.1, "lifetime_ps": 36, "percent_of_heat": 2.7}, {"branch": 2, "at": "q = (1/7, 1/5, 1/11)", "equivalent_wavevectors": 8, "frequency_cm-1": 54, "speed_km_per_s": 3.9, "lifetime_ps": 24, "percent_of_heat": 2.7}, {"branch": 4, "at": "q = (1/7, 1/5, 1/11)", "equivalent_wavevectors": 8, "frequency_cm-1": 90, "speed_km_per_s": 6.1, "lifetime_ps": 9.1, "percent_of_heat": 2.5}, {"branch": 2, "at": "q = (0, 1/5, 0)", "equivalent_wavevectors": 2, "frequency_cm-1": 28, "speed_km_per_s": 4.4, "lifetime_ps": 68, "percent_of_heat": 2.4}, {"branch": 3, "at": "q = (0, 1/5, 1/11)", "equivalent_wavevectors": 4, "frequency_cm-1": 54, "speed_km_per_s": 5.9, "lifetime_ps": 14, "percent_of_heat": 1.8}], "heat_capacity_weighted_anharmonic_linewidth_percent_of_frequency": 1.8, "cubic_forces_at_classical_thermal_displacements_percent_of_harmonic": 15, "four_phonon_percent_of_heat_carrying_phonons_scattering": 9, "tunnelling_percent_of_conductivity": 6}, "ground_state": {"method": "r²SCAN+U+rVV10", "program": "dft", "energy_above_hull_meV_per_atom": 43, "magnetic_order": "ferromagnetic", "kind_of_order_is_decided_in_this_method": false}, "notes_on_the_results": {"notes": ["The conductivity would be 12% higher without four-phonon scattering, and unchanged in the relaxation-time approximation.", "Our own correction for the longest sound waves, which phono3py's mesh samples poorly, gives 13% of the conductivity.", "The grains' walls are taken to scatter every phonon. The conductivity in grains includes 0.42 W/(m K) of tunnelling, which was calculated again with the walls' scattering added to the modes' widths. The values by axis within one grain include tunnelling.", "Tunnelling isn't calculated again for the mean values without four-phonon scattering and with one isotope of each element, but is held at 0.41 W/(m K).", "By the fitted force constants, the lowest optical mode at Γ is 85 cm⁻¹, moving the atoms mostly along c, with 56% of its kinetic energy on V (56% on V2) and 44% on O (25% on O3 and 17% on O2); and the lowest mode of the waves that double the cell, at q = (0, 1/2, 0), is 49 cm⁻¹, moving the atoms mostly along c, with 58% of its kinetic energy on V (40% on V2 and 17% on V1) and 42% on O (24% on O3 and 13% on O2). A mode can be low because its atoms are heavy, so these shares needn't show which atom is held most loosely.", "A separate calculation of its harmonic spectrum, by frozen waves, found no imaginary mode at its own wavevectors.", "The remaining notes are on the crystal's structure and ground state.", "Another structure of this formula, one from the Materials Project in space group C2/c, lies 36 meV per atom below the crystal.", "The magnetic order is undecided, since the lowest states are too close to rank with confidence."]}, "run_times": {"this_property": ["Drawing of randomly displaced supercells: 2 s on 4 vCPUs (AMD EPYC).", "r²SCAN+U+rVV10 single point, 74 runs (spin-polarised): from 24 s (60 atoms, 12 k-points) to 3.6 min (100 atoms, 2×2×2 k-mesh) on 16 vCPUs, summing to 77 min.", "PBEsol+U single point, 4 runs (20 atoms, spin-polarised): from 10 s (24 k-points, light settings) to 11 s (48 k-points) on 4 vCPUs (AMD EPYC), summing to 42 s.", "PBEsol+U single point (20 atoms, 192 k-points, spin-polarised): 14 s on 16 vCPUs (AMD EPYC).", "PBEsol+U search for the lowest filling of the orbitals, 2 runs (20 atoms, 18 k-points, spin-polarised, light settings): 9 s each on 4 vCPUs (AMD EPYC).", "PBEsol+U relaxation, 3 runs (20 atoms, spin-polarised): from 14 s (80 k-points, 6 steps) to 20 s (80 k-points, 8 steps) on 16 vCPUs (AMD EPYC), summing to 49 s.", "PBEsol+U single point with band energies, 2 runs (20 atoms, 168 k-points, spin-polarised): 14 s (bands at 19 k-points) and 23 s (bands at 115 k-points) on 16 vCPUs (AMD EPYC).", "PBEsol+U DFPT permittivity and Born charges with their ground state (20 atoms, 80 k-points, further k-points of its own for the field's response, spin-polarised): 68 s on 16 vCPUs (AMD EPYC).", "phono3py and FourPhonon, phonon Boltzmann transport with three-phonon scattering and randomly sampled four-phonon processes, after a fit of force constants to given forces (20 atoms, 385 three-phonon q-points): 5.6 min on 16 vCPUs (AMD EPYC).", "Together these used 23 vCPU-hours."]}}